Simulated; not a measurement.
{"formula": "SrBi2O6", "space_group": "P-31m", "property": "relaxed structure and ground state", "method": {"name": "rev-vdW-DF2", "program": "VASP 6.6.1", "in_general": "The crystal is relaxed with density functional theory in VASP, a plane-wave PAW code, using rev-vdW-DF2, a nonlocal van der Waals functional, with spin. DFT starts from a learned potential's guess (PET-MAD or PET-OMat) where that lies near the starting structure, and from the starting structure too where the guess goes far. A few collinear magnetic orders are tried wherever a moment survives, and the relaxation keeps the starting symmetry unless such an order lowers it. All this is at 0 K, for perfectly ordered crystals, without zero-point energy, spin–orbit coupling or a Hubbard U. VASP gives the energies, forces and stresses, and our own optimiser moves the atoms and the cell, with the stress corrected for the finite cutoff."}, "values": {"volume_Å3_per_atom": 16.24, "density_g_per_cm3": 6.83, "formation_energy_eV_per_atom": -1.474, "band_gap_eV": 1.13, "least_direct_gap_eV": 1.42, "magnetic_order": "none"}, "structure": {"cell": {"a": 5.624, "c": 5.336}, "sites": [["Sr", "1a", 0, 0, 0], ["Bi", "2d", "1/3", "2/3", 0.5], ["O", "6k", 0.3699, 0, 0.2783]], "relaxed_in": "rev-vdW-DF2", "starting_structure": "a measured one from the Crystallography Open Database", "before_relaxation": {"space_group": "P-31m", "cell": {"a": 5.541, "c": 5.34}, "sites": [["Sr", "1a", 0, 0, 0], ["Bi", "2d", "1/3", "2/3", 0.5], ["O", "6k", 0.3722, 0, 0.2764]]}}, "measured": ["Measured at an unlisted temperature: a = 5.541 Å and c = 5.340 Å (Kumada et al., Journal of Asian Ceramic Societies 2, 150, 2014; COD 1544910). The relaxed volume is 2.9% larger. In the measured cell, the relaxed fractional coordinates put every atom within 0.02 Å of its measured place."], "notes_on_the_results": {"notes": ["Relaxed SrBi₂O₆: space group P-31m, 9 atoms in the primitive cell, 16.24 Å³ per atom, 6.83 g/cm³", "Neighbours: Sr has 6 O at 2.56 Å [SrO₆ octahedron]. Bi has 6 O at 2.14 Å [BiO₆ octahedron, angles 81 to 95°]. O has 2 Bi at 2.14 Å (99° apart) and 1 Sr at 2.56 Å. The shortest Bi–Bi distance is 3.25 Å.", "Formation energy: −1.474 eV per atom, from fcc Sr (space group Fm-3m), rhombohedral Bi (space group R-3m) and O₂ molecules.", "Magnetism: no moments survive from a start with parallel spins.", "Band gap (rev-vdW-DF2): 1.13 eV, indirect, from a point near k = (0.34, 0.33, 0.25) to Γ. The least direct gap is 1.42 eV, at Γ. Here k is in the reciprocal axes of the conventional cell."]}, "run_times": {"this_calculation": ["VASP, rev-vdW-DF2 single point, 2 runs (9 atoms): 47 s (4×4×4 k-mesh, spin-polarised, light settings) and 48 s (150 k-points) on 16 vCPUs (Intel Xeon).", "The learned potential PET-OMat, finite-difference Hessian to precondition DFT's relaxation (9 atoms): 12 s on 4 vCPUs (AMD EPYC).", "VASP, rev-vdW-DF2 relaxation (9 atoms, 4×4×4 k-mesh, 4 steps): 85 s on 16 vCPUs (AMD EPYC).", "VASP, rev-vdW-DF2 single point with band energies (9 atoms, 80 k-points, bands at 81 k-points): 3.0 min on 16 vCPUs (AMD EPYC).", "Together these used 98 vCPU-minutes."]}}